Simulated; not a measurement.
{"series": "Co(Cp)* → Co* + (Cp)* (Cp is cyclopentadienyl, C5H5) on CoSi₂(111)", "what_changes": "the layer that covers the face", "about": "These values are gathered from the members' own records, and the series may have further members that aren't given here. A pair of members is compared in the methods that have both. The methods disagree on it if two put it in opposite orders, each by more than any stated margin, and it's otherwise too close to tell if one is within that margin. Signs are counted likewise. A percentage is null where the mean size is within the margin. Agreement between methods doesn't show that they're right.", "quantities": [{"quantity": "the top above the reactants, in eV", "methods_and_checks": ["Plane-wave PAW DFT. rev-vdW-DF2 made the structures and vibrations, from starts that learned potentials proposed, and r²SCAN+rVV10, optB88-vdW and RPBE are single points on those structures. optB88-vdW is close kin to rev-vdW-DF2, so their agreement shows little. RPBE has no dispersion, so it binds large fragments too weakly, to the slab and to each other. A star marks what is adsorbed. Energies are electronic, with no zero-point energy unless they say so. PET-MAD ran with D3 dispersion. A covered cell keeps its whole layer, and no barrier to getting through that is counted. Against 15 barriers of small molecules on Ru, Rh, Ir and NiAl, derived from measurements (three are those of functionals that match molecular beams, one of them RPBE), the mean absolute error was 0.41 eV (46% of the mean size) in rev-vdW-DF2, 0.50 (55%) in r²SCAN+rVV10, 0.35 (39%) in optB88-vdW and 0.16 (18%) in RPBE. On average rev-vdW-DF2 put the 7 from the gas 0.56 eV (77%) too low, the 5 splittings on the surface 0.29 eV (31%) too low and the 3 recombinations 0.28 eV (22%) too high. In rev-vdW-DF2, 29 differences between them of over 0.2 eV (0.87 on average) were 58% off, and 86% had the right sign. So rev-vdW-DF2 missed our pass mark (0.2 eV and 25%, with differences under 50% off and 85% right in sign). RPBE met it. Trends between faces are barely tested. No measured case had a halogen, a precursor or a large ligand, or was on Mo or a silicide. That check is of clean faces. Among spectators only two values were checked, water's binding among O on Ru and CO's barrier to burning among O on Rh (with 0.44 of a layer, against the measured 0.5), and the mean absolute error was 0.18 eV (20% of the mean size) in rev-vdW-DF2, 0.33 (37%) in r²SCAN+rVV10, 0.18 (21%) in optB88-vdW and 0.27 (30%) in RPBE. These are too few for a pass."], "members": [{"member": "none", "rev-vdW-DF2": 1.43, "r²SCAN+rVV10": 1.45, "optB88-vdW": 1.29, "RPBE": 1.48}, {"member": "Si*, 18 in the cell, or 16.1 a nm²", "rev-vdW-DF2": 1.68, "r²SCAN+rVV10": 1.91, "optB88-vdW": 1.66, "RPBE": 1.79}], "agreement": {"margin": 0.05, "all methods but RPBE": {"on_each_member's_sign": {"agree": 2, "disagree": 0}, "on_each_pair's_order": {"agree": 1, "disagree": 0}}, "all methods": {"on_each_member's_sign": {"agree": 2, "disagree": 0}, "on_each_pair's_order": {"agree": 1, "disagree": 0}}, "r²SCAN+rVV10 against rev-vdW-DF2": {"on_each_member's_sign": {"agree": 2, "disagree": 0}, "on_each_pair's_order": {"agree": 1, "disagree": 0}, "mean_difference": 0.125, "mean_absolute_difference_as_percent_of_the_mean_size": 8.0, "mean_absolute_difference_in_changes_between_members_as_percent_of_their_mean_size": 84.0}, "optB88-vdW against rev-vdW-DF2": {"on_each_member's_sign": {"agree": 2, "disagree": 0}, "on_each_pair's_order": {"agree": 1, "disagree": 0}, "mean_difference": -0.08, "mean_absolute_difference_as_percent_of_the_mean_size": 5.1, "mean_absolute_difference_in_changes_between_members_as_percent_of_their_mean_size": 48.0}, "RPBE against rev-vdW-DF2": {"on_each_member's_sign": {"agree": 2, "disagree": 0}, "on_each_pair's_order": {"agree": 1, "disagree": 0}, "mean_difference": 0.08, "mean_absolute_difference_as_percent_of_the_mean_size": 5.1, "mean_absolute_difference_in_changes_between_members_as_percent_of_their_mean_size": 24.0}}}]}